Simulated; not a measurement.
{"formula": "La2Mo3O12", "space_group": "P-42_1m", "property": "band gap", "method": {"name": "HSE06, without phonons or spin–orbit coupling, but for the values that name the coupling", "program": "dft"}, "structure": {"cell": {"a": 7.67, "c": 10.978}, "sites": [["La", "4e", 0.1911, 0.6911, 0.262], ["Mo", "2a", 0, 0, 0], ["Mo", "4e", 0.2101, 0.7101, 0.6447], ["O", "4e", 0.1984, 0.6984, 0.4854], ["O", "4e", 0.3701, 0.8701, 0.6887], ["O", "8f", 0.0065, 0.7739, 0.7025], ["O", "8f", 0.0419, 0.8174, 0.0931]], "relaxed_in": "r²SCAN", "starting_structure": "a guess, made by putting other elements into another crystal's structure, and relaxing or resizing it with learned potentials"}, "values": {"band_gap_eV": 5.21, "gap_type": "direct", "valence_top_at": "Γ", "conduction_bottom_at": "Γ", "least_direct_gap_eV": 5.21, "band_gap_with_spin_orbit_eV": 5.2}, "measured": ["Measured on La2Mo3O12 (crystalline La2Mo3O12 with isolated MoO4 tetrahedra, C2/c): band gap 3.6 eV (powder, diffuse reflectance)."], "ground_state": {"method": "r²SCAN", "program": "dft", "energy_above_hull_meV_per_atom": 16, "band_gap_eV": 4.17, "magnetic_order": "none"}, "notes_on_the_results": {"notes": ["The valence bands are as high at A, to within 0.01 eV.", "The gap with spin–orbit coupling is HSE06's, less the 0.01 eV that the coupling takes from the gap in r²SCAN on this structure.", "The remaining notes are on the crystal's structure and ground state.", "The crystal lies 16 meV per atom above another structure of this formula, in space group C2/c."], "on_the_method": {"known_error": "In our tests on 35 oxides of early transition metals to which it gave over 4 eV, HSE06's gap was always wider than the measured one, mostly an edge of absorption, by 1.0 eV on average."}}, "run_times": {"this_property": ["HSE06 single point with band energies (34 atoms, 8 k-points, bands at 2 k-points): 54 s on 16 vCPUs (AMD EPYC).", "r²SCAN+SOC single point with band energies (34 atoms, 3×3×3 k-mesh, with a search for the band edges over many further k-points): 2.9 min on 16 vCPUs (AMD EPYC).", "Together these used 61 vCPU-minutes.", "Of these, the runs added for a study of the band edges with spin–orbit coupling (methods run: r²SCAN+SOC) used 46 vCPU-minutes.", "A calculation may also rest on runs that weren't added for it."]}}